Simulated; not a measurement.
{"formula": "U2O2Te", "space_group": "I4/mmm", "property": "Bader charges", "method": {"name": "r²SCAN, with Bader's analysis of the density", "program": "our DFT code", "known_error": "In our tests on over 100 crystals, our DFT code's and VASP's mean charges of an element differed by 0.01 e in the median, and by about 0.3 e at most, in perchlorates, where our DFT code's match a calculation with all the electrons."}, "notes": ["A Bader charge is not an oxidation state: in a salt it's usually smaller, and in an alloy it also counts how the atoms share the space.", "Our own script averages the atoms' charges, and gives any maximum of the density on a bond between two like atoms of a non-metal or metalloid to those atoms.", "Electrons between the atoms, as in an electride, count as an atom's unless the density has a maximum there.", "The values leave out spin–orbit coupling.", "The remaining notes are on the crystal's structure and ground state.", "A partly filled 5f shell has several states in r²SCAN, and a calculation can end in one that is up to 0.1 eV per atom above the lowest, with another gap and another ranking of the magnetic orders. In our tests, r²SCAN's volumes for metals with moments on uranium ran from 4% too small to 7% too large.", "DFT can miss strong correlation in the 5f bands of uranium, so the real states at the Fermi level may be quite different.", "Without a U, r²SCAN can turn an insulating oxide or halide with moments into a metal.", "r²SCAN can give a metal moments that are too large, or that the real one lacks, and can choose the wrong order."], "caution": "The crystal's structure or ground state is in some doubt; see the notes after the results.", "structure": {"cell": {"a": 3.995, "c": 12.836}, "sites": [["U", "4e", 0, 0, 0.3471], ["O", "4d", 0, 0.5, 0.25], ["Te", "2a", 0, 0, 0]], "relaxed_in": "r²SCAN", "starting_structure": "a calculated one from the Materials Project"}, "values": {"mean_charges_e": {"U": 1.98, "O": -1.36, "Te": -1.25}, "mean_basin_volumes_Å3": {"U": 20.6, "O": 12.3, "Te": 36.6}}, "ground_state": {"method": "r²SCAN", "program": "our DFT code", "energy_above_hull_meV_per_atom": 0, "magnetic_order": "ferromagnetic", "kind_of_order_is_decided_in_this_method": false}, "notes_on_the_results": {"notes": ["The remaining notes are on the crystal's structure and ground state.", "One compound that might be among its lowest competing phases, U₁₇O₃₁ (from the Materials Project, space group Cm, with 48 atoms in its primitive cell), went uncalculated, so the energy above the hull may be too low.", "The ground state's moments on uranium are the spins alone, without the orbital moments that spin–orbit coupling brings. The real moments on uranium, and their order, may be quite different, and in many such metals they vanish.", "The magnetic order is undecided, since the lowest states are too close to rank with confidence.", "Spin–orbit coupling takes the ground state's density of states at the Fermi level from 0.23 to 0.28 per eV per atom."]}, "run_times": {"this_property": ["Our DFT code, r²SCAN single point with Bader charges, with its SCF unconverged (20 atoms, 240 k-points, spin-polarised): 8.5 min on 16 vCPUs (AMD EPYC).", "Our DFT code, r²SCAN single point with Bader charges (20 atoms, 240 k-points, spin-polarised): 19 min on 32 vCPUs (AMD EPYC).", "Together these used 13 vCPU-hours."]}}